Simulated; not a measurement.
{"formula": "Ba4RhCu", "space_group": "P2/m", "property": "relaxed structure and formation energy", "method": {"name": "r²SCAN+rVV10", "program": "dft", "known_error": "On layered crystals in our tests, it missed measured formation enthalpies by 0.08 eV per atom and volumes by 1.9% on average. Its competing phases and elements may have used any of our builds. Put on one zero, their energies agreed within 0.13 meV per atom in nine of ten, but about one magnetic run in fifty ended in another state."}, "notes": ["A learned potential took the relaxation's first steps, and DFT finished it. No distortion of lower symmetry was looked for, except any that an order of spins or orbitals brings, so the crystal may be unstable against one.", "In our tests the cohesive energies of 22 transition metals missed by 0.4 eV per atom on average, and a compound carries its elements' errors in proportion.", "The states at the Fermi level are averaged over about 0.1 eV.", "A label such as Ba1 counts that element's sites, in the structure's order."], "caution": "Some of these results are doubtful; see the notes after them.", "structure": {"cell": {"a": 7.668, "b": 4.542, "c": 7.918, "beta": 109.79}, "sites": [["Ba", "2m", 0.2323, 0, 0.7625], ["Ba", "2n", 0.2329, 0.5, 0.2305], ["Rh", "1a", 0, 0, 0], ["Cu", "1f", 0, 0.5, 0.5]], "relaxed_in": "r²SCAN+rVV10", "before_relaxation": {"source": "a calculated one from the Alexandria database", "space_group": "P2/m", "cell": {"a": 7.823, "b": 4.627, "c": 8.03, "beta": 109.51}, "sites": [["Ba", "2m", 0.2308, 0, 0.7582], ["Ba", "2n", 0.2322, 0.5, 0.2296], ["Rh", "1a", 0, 0, 0], ["Cu", "1f", 0, 0.5, 0.5]]}}, "values": {"formation_energy_eV_per_atom": null, "cohesive_energy_eV_per_atom": 3.22, "band_gap_eV": 0.0, "states_at_fermi_level_per_eV_per_atom": 0.55, "unenhanced_sommerfeld_coefficient_mJ_per_K2_per_mol_of_atoms": 1.3, "density_g_per_cm3": 4.58, "volume_Å3_per_atom": 43.25, "magnetic_order": "antiferromagnetic", "kind_of_order_is_decided_in_this_method": true, "net_moment_μB_per_formula_unit": 0.0, "dimensions_of_bonding": 2, "is_polar": false, "nearest_neighbours_Å": {"Ba–Rh": 3.0, "Ba–Cu": 3.18}, "neighbours": {"Ba1": "1 Rh at 3.00 Å and 2 Cu at 3.18 Å", "Ba2": "2 Rh at 3.08 Å and 1 Cu at 3.21 Å", "Rh": "6 Ba (2 at 3.00 and 4 at 3.08 Å) [octahedron, angles 85 to 95°]", "Cu": "6 Ba (4 at 3.18 and 2 at 3.21 Å) [octahedron, angles 83 to 97°]"}, "energy_above_hull_meV_per_atom": null}, "notes_on_the_results": {"notes": ["The energy above the hull has no value, since the competing phases weren't searched for spins that no one atom holds, which could lower them too. Nor were the elements, so the formation energy, which such spins could change by much of its size, has no value either.", "The strongest bonds, judged by their lengths, form layers, and the shortest contact between those is Ba–Ba at 4.53 Å.", "The spin density's absolute value adds up to 0.61 μB per formula unit, and the moments within atomic spheres, without their signs, to 0.07. Before it's relaxed, this state lies 2.6 meV per atom below the one without spin, and 2.5 on a finer k-mesh. Another pattern of the spins is too close in energy to rank, so the pattern is in doubt, and with it the bands near the Fermi level. DFT often gives a metal weak moments that the real one lacks, so this one's may not be real.", "The lowest ferrimagnetic state lies 1.1 meV per atom above this one, with the full k-points and before either is relaxed.", "The Ba–Ba contact of 4.53 Å isn't counted as a bond, but is at most 5% longer than the bonds in Ba metal, so the crystal's bonding may well be three-dimensional after all."]}, "run_times": {"relaxation_and_ground_state": ["The learned potential PET-MAD, first guess at the structure, which DFT may not use (6 atoms): 13 s on 4 vCPUs (AMD EPYC).", "r²SCAN+rVV10 single point, 4 runs (6 atoms): from 9 s (120 k-points, light settings) to 35 s (120 k-points, spin-polarised, light settings) on 4 vCPUs (AMD EPYC), summing to 99 s.", "r²SCAN+rVV10 relaxation, 3 runs (6 atoms): from 19 s (336 k-points, 5 steps) to 33 s (144 k-points, spin-polarised, 6 steps) on 16 vCPUs (AMD EPYC), summing to 73 s.", "r²SCAN+rVV10 single point, 28 runs: from 14 s (6 atoms, 96 k-points, light settings) to 5.5 min (12 atoms, 192 k-points, spin-polarised) on 4 vCPUs (Intel Xeon), summing to 42 min.", "r²SCAN+rVV10 single point (12 atoms, 432 k-points, spin-polarised): 2.7 min on 16 vCPUs (Intel Xeon).", "r²SCAN+rVV10 relaxation (12 atoms, 192 k-points, spin-polarised, 4 steps): 5.4 min on 16 vCPUs (Intel Xeon).", "r²SCAN+rVV10 single point with band energies (12 atoms, 192 k-points, bands at 148 k-points, spin-polarised): 88 s on 16 vCPUs (Intel Xeon).", "Together these used 5.8 vCPU-hours."]}}